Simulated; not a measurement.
{"formula": "Tl4Ta2S11", "space_group": "P-1", "property": "an insulator's optical gap, which is its quasiparticle gap less the exciton's binding", "method": {"name": "G₀W₀ with the Bethe–Salpeter equation, starting from the crystal as relaxed in r²SCAN+rVV10", "program": "dft", "as_run": ["Optical gap by G₀W₀ and the Bethe–Salpeter equation, in the DFT code, from r²SCAN's states on its structure from r²SCAN+rVV10. Spin–orbit coupling, phonons and the ions' screening are left out."], "by_quantity": ["optical gap: G₀W₀ and the Bethe–Salpeter equation, for the lowest exciton, which may be dark or indirect"], "in_general": "The lowest singlet exciton's binding energy is taken off G₀W₀'s gap from r²SCAN, which copper can make 1 eV too low. Spin–orbit coupling, phonons and the ions' screening are left out. The result missed 45 measured optical gaps above 3 eV by 0.4 eV on average, against HSE06's 0.8. It was 0.3 eV too high in d⁰ and f⁰ oxides under 5 eV, probably partly because our basis is incomplete, and averaged 0.3 too low above 5 eV. The DFT code calculates the quasiparticle levels and solves the equation. Our own scripts extrapolate both in k-points and basis, subtract the binding from the gap, and use the Wannier–Mott formula for an exciton that is too wide.", "caveats": ["No parameter was fitted to measurement, but r²SCAN is G₀W₀'s usual start here because it came nearest to measured gaps in tests, which may have included this crystal."]}, "notes": ["Optical gap by G₀W₀ and the Bethe–Salpeter equation, in the DFT code, from r²SCAN's states on its structure from r²SCAN+rVV10. Spin–orbit coupling, phonons and the ions' screening are left out."], "caution": "Some of these results are doubtful; see the notes after them.", "structure": {"cell": {"a": 7.716, "b": 8.872, "c": 13.251, "alpha": 73.02, "beta": 88.76, "gamma": 85.9}, "sites": [["Tl", "2i", 0.0035, 0.278, 0.3834], ["Tl", "2i", 0.2494, 0.5902, 0.9169], ["Tl", "2i", 0.2819, 0.0278, 0.9316], ["Tl", "2i", 0.4347, 0.2391, 0.522], ["Ta", "2i", 0.1644, 0.8887, 0.3105], ["Ta", "2i", 0.3824, 0.631, 0.198], ["S", "2i", 0.0295, 0.3208, 0.616], ["S", "2i", 0.0966, 0.9337, 0.7484], ["S", "2i", 0.1028, 0.5589, 0.1532], ["S", "2i", 0.1081, 0.8003, 0.1318], ["S", "2i", 0.1322, 0.1381, 0.1693], ["S", "2i", 0.2296, 0.9593, 0.4571], ["S", "2i", 0.2307, 0.5989, 0.3903], ["S", "2i", 0.3826, 0.5156, 0.685], ["S", "2i", 0.4583, 0.3467, 0.257], ["S", "2i", 0.4666, 0.8675, 0.2465], ["S", "2i", 0.4813, 0.2994, 0.9636]], "relaxed_in": "r²SCAN+rVV10", "starting_structure": "a measured one from the Crystallography Open Database"}, "values": {"optical_gap_by_G₀W₀_and_the_Bethe–Salpeter_equation_in_eV": 2.13, "energy_of_the_lowest_direct_exciton_by_G₀W₀_and_the_Bethe–Salpeter_equation_in_eV": 2.18, "excess_of_the_least_direct_gap_over_the_band_gap_by_G₀W₀_before_the_exciton_in_eV": 0.05, "binding_energy_of_the_exciton_that_the_optical_gap_counts_in_eV": 0.31, "band_gap_by_G₀W₀_before_the_exciton_in_eV": 2.44, "is_found_to_have_a_dark_or_weak_lowest_exciton_with_no_bright_line_within_0.4_eV_(counted_as_no_if_its_brightness_isn't_calculated)": false}, "notes_on_the_results": {"notes": ["Band gap by G₀W₀: 2.44 eV, indirect, from a point near k = (−0.16, 0.21, 0.04) to the zone-boundary point k = (0, 0, 0.5). The least direct gap is 2.49 eV, at a point near k = (−0.2, 0.38, 0.38). Other k-points, in another valley or along a flat band, lie so near an edge in energy that whether the gap is direct is too close to tell. Taken at face value, the conduction band is about as high at a point near k = (−0.22, 0.44, 0.49) as at the zone-boundary point k = (0, 0, 0.5). Here k is in the reciprocal axes of the conventional cell.", "On r²SCAN's bands, all moved by one shift, the equation binds the lowest singlet exciton by 0.33 eV below the least direct gap, with an electronic permittivity of 6.16 in the random-phase approximation, after numerical corrections to the 0.31 and 0.30 eV that meshes of 8 and 18 k-points give. On G₀W₀'s own levels, by a run on a coarse mesh, that becomes 0.31 eV.", "Whether the lowest singlet is bright is not settled, since a finer mesh or more bands may change the order of the lowest levels.", "Optical gap: 2.13 eV, with a numerical error of about 0.06 eV. The binding energy is taken off the band gap, which lies a little under the least direct one.", "Spin–orbit coupling narrows r²SCAN's gap by 0.05 eV, which isn't included."], "on_the_method": {"uncertainty_of_the_calculation": {"optical gap": "0.06 eV"}}}, "run_times": {"this_calculation": ["G₀W₀@r²SCAN quasiparticle energies with their ground state, 3 runs (34 atoms): from 52 s (1 k-point, 2,318 bands, 105 eV screening cutoff) to 1.7 min (1 k-point, 4,369 bands, 165 eV screening cutoff) on 16 vCPUs (Intel Xeon), summing to 3.4 min.", "G₀W₀@r²SCAN quasiparticle energies with their ground state, 2 runs (34 atoms): 66 s (8 k-points, 2,109 bands, 100 eV screening cutoff) and 3.6 min (1 k-point, 8,442 bands, 260 eV screening cutoff) on 60 vCPUs (AMD EPYC).", "G₀W₀@r²SCAN quasiparticle energies with their ground state (34 atoms, 1 k-point, 2,109 bands, 100 eV screening cutoff): 30 s on 4 vCPUs (AMD EPYC).", "r²SCAN+rVV10 single point with band energies (34 atoms, 18 k-points, bands at 3 k-points): 14 s on 16 vCPUs (Intel Xeon).", "r²SCAN single point, 2 runs (34 atoms): 11 s (18 k-points) and 39 s (60 k-points) on 16 vCPUs (Intel Xeon).", "r²SCAN single point with band energies, 8 runs (34 atoms): from 13 s (18 k-points, bands at 4 k-points) to 65 s (60 k-points, bands at 53 k-points) on 16 vCPUs, summing to 5.1 min.", "r²SCAN DFPT permittivity and Born charges with their ground state (34 atoms, 32 k-points, 192-point k-mesh for the field's response in a reduced basis): 12 min on 32 vCPUs (AMD EPYC).", "BSE@r²SCAN singlet and triplet excitons with their ground state and RPA screening, 3 runs (34 atoms, 20 valence and 12 conduction bands, 695 empty bands in the screening, 50 eV screening cutoff): from 6.3 min (8 k-points) to 13 min (18 k-points) on 16 vCPUs (Intel Xeon), summing to 26 min.", "BSE@r²SCAN singlet and triplet excitons with their ground state and RPA screening (34 atoms, 8 k-points, 60 valence and 47 conduction bands, 2,268 empty bands in the screening, 110 eV screening cutoff): 21 min on 32 vCPUs (AMD EPYC).", "BSE@G₀W₀@r²SCAN singlet exciton with its quasiparticle energies and ground state (34 atoms, 8 k-points, 20 valence and 12 conduction bands, 1,965 empty bands in the screening, 100 eV screening cutoff): 47 min on 16 vCPUs (AMD EPYC).", "r²SCAN+SOC single point with band energies (34 atoms, 18 k-points, with a search for the band edges over many further k-points): 71 s on 16 vCPUs (Intel Xeon).", "Together these used 44 vCPU-hours."]}}